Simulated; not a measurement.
{"formula": "RbMgScF6", "space_group": "Imma", "property": "relaxed structure and formation energy", "method": {"name": "r²SCAN", "program": "dft", "known_error": "On oxides and halides in our tests, it missed measured formation enthalpies by 0.07 eV per atom and volumes by 1% on average. Its competing phases and elements may have used any of our builds. Put on one zero, their energies agreed within 0.13 meV per atom in nine of ten, but about one magnetic run in fifty ended in another state."}, "notes": ["The hull is built from a list of measured and predicted phases of these elements, in the same method. Most of those were relaxed by a learned potential and then loosely by DFT, which in a few left the potential's cell as it was.", "In our tests the cohesive energies of 22 transition metals missed by 0.4 eV per atom on average, and a compound carries its elements' errors in proportion.", "A label such as F1 counts that element's sites, in the structure's order.", "The formation energy is relative to bcc Rb, hcp Mg, hcp Sc (ferromagnetic in r²SCAN, unlike the real metal; the moments lower that metal by about 40 meV per Sc atom) and F₂ molecules.", "Our list of phases has no other structure of this formula, so none was compared.", "The gap of a halide in r²SCAN is typically 25 to 35% too narrow, by our tests."], "structure": {"cell": {"a": 7.288, "b": 7.575, "c": 10.54}, "sites": [["Rb", "4e", 0, 0.25, 0.5766], ["Mg", "4c", 0.25, 0.25, 0.25], ["Sc", "4a", 0, 0, 0], ["F", "4e", 0, 0.25, 0.3085], ["F", "4e", 0, 0.25, 0.9272], ["F", "16j", 0.2012, 0.0633, 0.1203]], "relaxed_in": "r²SCAN", "before_relaxation": {"source": "a calculated one from the Alexandria database", "space_group": "Imma", "cell": {"a": 7.393, "b": 7.675, "c": 10.658}, "sites": [["Rb", "4e", 0, 0.25, 0.5836], ["Mg", "4c", 0.25, 0.25, 0.25], ["Sc", "4a", 0, 0, 0], ["F", "4e", 0, 0.25, 0.3113], ["F", "4e", 0, 0.25, 0.9279], ["F", "16j", 0.1991, 0.0619, 0.1211]]}}, "values": {"formation_energy_eV_per_atom": -3.859, "energy_above_hull_meV_per_atom": 21, "cohesive_energy_eV_per_atom": 5.17, "band_gap_eV": 6.89, "gap_is_direct": false, "least_direct_gap_eV": 7.0, "density_g_per_cm3": 3.07, "volume_Å3_per_atom": 16.16, "magnetic_order": "none", "dimensions_of_bonding": 3, "is_polar": false, "nearest_neighbours_Å": {"Mg–F": 1.92, "Sc–F": 2.0, "Rb–F": 2.83}, "neighbours": {"Rb": "12 F (1 at 2.83 and 11 at 3.25 to 3.70 Å) [2 more F at 3.98 Å]", "Mg": "6 F (2 at 1.92 and 4 at 2.00 Å) [MgF₆ octahedron]", "Sc": "6 F (4 at 2.00 and 2 at 2.04 Å) [ScF₆ octahedron, angles 86 to 94°]", "F1": "2 Mg at 1.92 Å (143° apart) and 1 Rb at 2.83 Å", "F2": "2 Sc at 2.04 Å (136° apart) and 3 Rb (2 at 3.64 and 1 at 3.70 Å)", "F3": "1 Sc at 2.00 Å, 1 Mg at 2.00 Å and 2 Rb at 3.25 and 3.32 Å"}, "shortest_distances_of_other_pairs_Å": {"Mg–Mg": 3.64, "Mg–Sc": 3.72, "Sc–Sc": 3.79, "Rb–Mg": 3.9}, "lowest_mixture_of_other_formulas": [{"formula": "RbSc2F7", "space_group": "Cmmm", "share_of_atoms": 0.556, "formation_energy_eV_per_atom": -4.064, "structure_is_by_analogy": true}, {"formula": "RbMgF3", "space_group": "Pm-3m", "share_of_atoms": 0.278, "formation_energy_eV_per_atom": -3.541, "structure_is_from": "the Materials Project"}, {"formula": "MgF2", "space_group": "P4_2/mnm", "share_of_atoms": 0.167, "formation_energy_eV_per_atom": -3.835, "structure_is_from": "the Materials Project"}], "energy_above_that_mixture_meV_per_atom": 21}, "notes_on_the_results": {"notes": ["DFT reaches this structure both by itself and after a learned potential has taken the relaxation's first steps. No distortion of lower symmetry was looked for, except any that an order of spins or orbitals brings, so the crystal may be unstable against one.", "Through its 6 F, Mg shares corners with 2 Mg (Mg–F–Mg 143°) and 4 Sc. Through its 6 F, Sc shares corners with 4 Mg and 2 Sc (Sc–F–Sc 136°). That count leaves out Rb.", "No moments survive from a start with parallel spins.", "The band gap is indirect, from the zone-boundary point k = (0, 0, 1) to Γ. The least direct gap lies at the zone-boundary point k = (0, 0, 1). Here k is in the reciprocal axes of the conventional cell."]}, "run_times": {"relaxation_and_ground_state": ["The learned potential PET-MAD, first guess at the structure, which DFT may not use (18 atoms): 8 s on 4 vCPUs (AMD EPYC).", "r²SCAN single point, 3 runs (18 atoms): from 16 s (3×3×3 k-mesh, spin-polarised) to 21 s (5×5×5 k-mesh) on 4 vCPUs (Intel Xeon), summing to 58 s.", "r²SCAN relaxation (18 atoms, 45 k-points, 8 steps): 16 s on 16 vCPUs (Intel Xeon).", "r²SCAN relaxation (18 atoms, 3×3×3 k-mesh, 5 steps): 16 s on 4 vCPUs (Intel Xeon).", "r²SCAN single point with band energies (18 atoms, 45 k-points, bands at 55 k-points): 8 s on 16 vCPUs (Intel Xeon).", "r²SCAN single point with band energies (18 atoms, 45 k-points, bands at 8 k-points): 15 s on 4 vCPUs (Intel Xeon).", "Together these used 13 vCPU-minutes."]}}